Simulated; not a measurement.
{"material": "amorphous Si₅₆N₄₄ at 2.637 g/cm³", "nominal_atomic_percent": {"N": 44.0, "Si": 56.0}, "how_its_cells_were_made": "Learned potentials (NEPs) cooled 6 melts of about 100 atoms (starting temperature 3500 to 3800 K) at 6.2 to 26 K/ps, at the stated density. Of several coolings of each, the amorphous one of lowest energy was annealed by the learned potential PET-MAD. The amorphous ones were 5 from NEP89 and 1 from the NEP fitted to PBEsol. VASP, in r²SCAN+rVV10 without spin, then relaxed each glass's atoms at 0 K. Springs hindered gas molecules from forming while it was hot. The density is an input. So fast a quench leaves far more dangling bonds than a real film has, and the composition may really crystallise or unmix.", "cell": "Number 2 of 6. One cell's values scatter about the glass's.", "atoms_in_the_cell": {"N": 44, "Si": 56}, "structure": {"method": "A learned potential's quench, last relaxed in r²SCAN+rVV10 by our DFT code.", "cubic_cell_side_angstrom": 11.129, "positions_angstrom": {"N": [[6.73, 6.85, 9.3], [5.81, 9.49, 9.56], [0.27, 5.52, 1.79], [4.39, 7.28, 10.88], [4.62, 6.91, 5.53], [3.18, 9.78, 10.77], [6.67, 1.66, 8.3], [10.37, 9.81, 2.96], [6.51, 0.39, 2.62], [4.31, 2.59, 4.73], [8.48, 4.88, 1.78], [4.6, 2.72, 1.81], [7.73, 4.4, 10.08], [7.87, 9.6, 4.36], [4.79, 5.05, 3.4], [8.95, 2.05, 9.8], [5.27, 9.42, 4.32], [8.39, 9.52, 1.5], [8.2, 10.67, 6.98], [6.19, 0.59, 5.53], [3.04, 5.29, 1.37], [0.31, 10.18, 0.28], [6.45, 8.64, 6.92], [5.49, 9.4, 1.26], [9.65, 2.73, 3.37], [4.76, 5.34, 8.59], [10.06, 7.0, 0.21], [2.17, 3.37, 3.13], [8.37, 2.35, 5.98], [8.18, 4.38, 7.75], [9.52, 0.88, 1.18], [5.71, 5.04, 0.48], [7.1, 0.23, 10.95], [8.64, 4.89, 4.73], [4.43, 0.66, 9.26], [9.21, 7.19, 3.07], [1.78, 7.72, 0.81], [6.8, 3.19, 3.48], [7.26, 2.62, 0.94], [6.08, 4.45, 5.95], [8.66, 8.84, 9.05], [3.96, 7.59, 2.65], [1.1, 5.62, 10.04], [2.16, 5.98, 3.97]], "Si": [[9.59, 7.32, 9.6], [0.85, 6.35, 5.07], [2.96, 2.11, 2.08], [3.11, 9.51, 7.03], [10.69, 10.9, 4.28], [0.61, 6.48, 0.36], [5.38, 6.07, 10.1], [9.61, 6.39, 4.6], [7.31, 4.31, 0.59], [1.75, 4.99, 2.58], [9.73, 1.81, 4.9], [2.61, 3.1, 4.8], [10.63, 1.79, 2.25], [7.84, 4.1, 6.09], [5.02, 8.58, 5.92], [1.02, 1.69, 5.76], [9.37, 7.5, 6.56], [4.8, 1.91, 8.08], [7.91, 9.14, 6.06], [4.81, 5.51, 6.71], [10.83, 9.38, 6.36], [3.32, 6.97, 1.11], [1.62, 3.92, 9.85], [0.53, 2.7, 7.9], [2.71, 4.51, 6.62], [1.82, 9.47, 0.81], [6.91, 8.46, 8.67], [10.21, 1.14, 8.97], [8.39, 3.93, 3.27], [0.81, 0.44, 10.35], [9.46, 10.19, 8.1], [4.57, 4.51, 1.72], [2.6, 11.05, 5.28], [2.76, 10.79, 2.77], [4.56, 1.22, 5.77], [3.9, 6.43, 3.97], [1.41, 7.91, 6.85], [8.05, 5.71, 8.97], [5.49, 3.84, 4.42], [6.9, 10.37, 1.26], [1.23, 2.34, 0.53], [0.46, 6.53, 8.6], [3.7, 3.9, 8.65], [8.28, 1.48, 0.16], [7.43, 1.03, 6.67], [4.75, 8.96, 10.86], [6.22, 2.1, 2.24], [6.49, 10.67, 4.17], [4.52, 9.22, 2.76], [2.96, 10.75, 9.34], [8.87, 8.89, 3.07], [10.0, 10.35, 1.34], [7.9, 3.12, 8.95], [6.04, 0.11, 9.6], [9.69, 6.17, 1.72], [0.41, 4.9, 6.96]]}}, "density": {"method": "It's an input.", "g_per_cm3": 2.64}, "pressure": {"method": "The static pressure at that density, in r²SCAN+rVV10 by our DFT code.", "known_error": "It was within 1.5 GPa of VASP's in 19 films. It depends on the quench, and isn't a prediction of a deposited film's stress.", "gpa": -6.8}, "thermal_conductivity": {"method": "Calculated by the harmonic theory of Allen and Feldman, in r²SCAN+rVV10 without spin, by our plane-wave PAW DFT code. That relaxed the cell's atoms again at its volume, to 0.003 eV/Å, and found its force constants by perturbation theory, at 500 eV and the k-point (¼, ¼, ¼). They were interpolated to 4×4×4 wavevectors, with the long-ranged forces of the Born charges. A mode's diffusivity sums its couplings to the others by the heat flux, and we gave that sum's delta function a Gaussian's standard deviation of 1.5 meV, which is four spacings of the lower half of the modes. The modes have Bose–Einstein statistics, and the structure is frozen at every temperature. Anharmonicity, the long free paths of sound waves, any electrons' heat and a film's interfaces are left out.", "known_error": "It failed its check, and can read far too low. For 17 films of silicon nitride, silicon and carbon at room temperature, it gave a median 0.7 of the measured value, and 0.4 to 1.0 for eight in ten. It told them apart no better than one constant does. Hydrogenated silicon came out at a third of the measured value, and a bulk diamond-like carbon at under a tenth. Three carbon films read 0.8 to 1.5 at room temperature, and 0.4 to 0.9 at 100 K.", "cautions": ["Some of these results are doubtful; see the notes after them."], "at_300_k_w_per_m_k": 1.1, "along_x_y_and_z_at_300_k_w_per_m_k": [0.95, 1.17, 1.19], "by_temperature_w_per_m_k": {"100 K": 0.471, "150 K": 0.72, "200 K": 0.895, "250 K": 1.02, "300 K": 1.1, "400 K": 1.21, "500 K": 1.27, "600 K": 1.31}, "notes_on_the_results": {"cautions": ["In this cell, halving or doubling the Gaussian changes the value at 100 K by 19%."]}}, "dielectric_response": {"method": "Perturbation theory in r²SCAN+rVV10 by our DFT code, on a shifted 2×2×2 mesh, with the ions' part from the harmonic modes at Γ. One soft mode can dominate that part in a cell.", "known_error": "These weren't checked against measurements, and defect levels in a quenched cell's gap can inflate them. In 16 cells the electronic constant was a median 7% above that of a method in VASP, and the static one 11%.", "electronic_dielectric_constant": 7.4, "static_dielectric_constant": 11.5, "mean_born_charges_e": {"N": -2.91, "Si": 2.28}}, "run_times": ["r²SCAN+rVV10 relaxation, perturbation theory with a field and Allen–Feldman sums in our DFT code (100 atoms): 734 s on 16 vCPUs (AMD EPYC)."]}